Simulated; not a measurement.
{"formula": "K3BiTe3", "space_group": "P2_13", "property": "phonon spectrum", "method": {"name": "harmonic phonons by finite displacements in r²SCAN+rVV10", "program": "The DFT code for the forces and phonopy 4.13 for the interpolation, with our own scripts for the force constants and sums", "known_error": "In our tests of r²SCAN on insulators without moments, the highest optical frequency at Γ, without any longitudinal shift, was typically 1.3% from the measured one (91 crystals) and the entropy at 298 K 1.2% (62), with nine in ten within about 6 and 4%, but one soft polar mode was 30% too low."}, "notes": ["The force constants are from frozen waves at 4 distinct wavevectors, on a superlattice that is at least 20 Å across.", "The LO–TO splitting is from Born charges and ε∞ found by perturbation theory with r²SCAN.", "The optical frequencies at Γ are without the shift of the longitudinal modes.", "The sums over the modes are given whether or not the crystal survives to each temperature, and leave out anharmonicity and thermal expansion.", "An instability between the calculated wavevectors could be missed, as could a weak one to a uniform strain.", "The Debye temperature is that of a Debye spectrum with the same mean frequency, and can lie far from the usual one, which rests on the sound waves.", "The dispersion's lines are in the reciprocal axes of the conventional cell, and run from Γ up to the wave that doubles the primitive cell. A point with * is interpolated, which is least sure for the lowest branches, and can make a real mode imaginary. At ζ = 0 the longitudinal modes have their shift for that direction.", "The vibrations are calculated without spin–orbit coupling, which can shift them with such heavy atoms.", "The remaining notes are on the crystal's structure and ground state.", "Without spin–orbit coupling, the gap in r²SCAN+rVV10 of a compound of Pb, Bi or Po can be far wider than the real one, as it is in PbTe and Bi₂Te₃.", "With spin–orbit coupling a gap in r²SCAN+rVV10 is usually too narrow, so it needn't be nearer the real one than the gap without."], "caution": "The crystal's structure or ground state is in some doubt; see the notes after the results.", "structure": {"cell": {"a": 10.274}, "sites": [["K", "4a", 0.0737, 0.0737, 0.0737], ["K", "4a", 0.319, 0.319, 0.319], ["K", "4a", 0.8287, 0.8287, 0.8287], ["Bi", "4a", 0.5385, 0.5385, 0.5385], ["Te", "12b", 0.0014, 0.729, 0.1196]], "relaxed_in": "r²SCAN+rVV10", "starting_structure": "a measured one from the Crystallography Open Database"}, "values": {"has_imaginary_modes": false, "highest_frequency_cm-1": 155, "optical_frequencies_at_gamma_cm-1": [25, 25, 30, 30, 30, 34, 34, 34, 35, 39, 42, 42, 42, 45, 45, 56, 56, 56, 58, 58, 58, 61, 61, 62, 62, 62, 68, 68, 68, 73, 73, 73, 74, 91, 91, 91, 91, 91, 93, 93, 93, 95, 97, 97, 97, 108, 108, 108, 113, 113, 113, 114, 114, 120, 120, 120, 124, 125, 125, 125, 125, 125, 126, 126, 126, 133, 135, 135, 135, 139, 139, 140, 140, 140, 142, 142, 142, 142, 149, 149, 149], "highest_longitudinal_frequency_at_gamma_cm-1": 155, "frequencies_at_zone_boundary_cm-1": {"X": [19, 19, 20, 20, 26, 26, 31, 31, 34, 34, 37, 37, 41, 41, 48, 48, 50, 50, 51, 51, 55, 55, 57, 57, 58, 58, 63, 63, 64, 64, 70, 70, 71, 71, 75, 75, 90, 90, 92, 92, 92, 92, 92, 92, 98, 98, 99, 99, 105, 105, 110, 110, 112, 112, 115, 115, 117, 117, 122, 122, 123, 123, 126, 126, 127, 127, 131, 131, 136, 136, 136, 136, 137, 137, 138, 138, 143, 143, 144, 144, 149, 149, 152, 152], "M": [21, 21, 25, 25, 30, 30, 31, 31, 35, 35, 38, 38, 44, 44, 47, 47, 48, 48, 51, 51, 56, 56, 56, 56, 61, 61, 61, 61, 65, 65, 67, 67, 72, 72, 75, 75, 90, 90, 91, 91, 93, 93, 93, 93, 98, 98, 98, 98, 105, 105, 106, 106, 111, 111, 111, 111, 118, 118, 121, 121, 125, 125, 126, 126, 130, 130, 132, 132, 135, 135, 135, 135, 137, 137, 138, 138, 144, 144, 146, 146, 150, 150, 153, 153], "R": [29, 29, 29, 29, 30, 30, 30, 30, 40, 40, 40, 40, 45, 45, 45, 45, 48, 48, 48, 48, 56, 56, 56, 56, 61, 61, 61, 61, 66, 66, 66, 66, 74, 74, 74, 74, 91, 91, 91, 91, 92, 92, 92, 92, 98, 98, 98, 98, 105, 105, 105, 105, 109, 109, 109, 109, 117, 117, 117, 117, 130, 130, 130, 130, 130, 130, 130, 130, 136, 136, 136, 136, 136, 136, 136, 136, 146, 146, 146, 146, 152, 152, 152, 152]}, "dispersion_cm-1": {"(ζ, 0, 0)": {"ζ = 0": [0, 0, 0, 25, 25, 30, 30, 30, 34, 34, 35, 35, 39, 42, 42, 42, 45, 45, 56, 56, 56, 58, 58, 58, 61, 61, 62, 62, 62, 68, 68, 68, 73, 73, 73, 74, 91, 91, 91, 91, 92, 93, 93, 94, 95, 97, 97, 99, 108, 108, 112, 113, 113, 114, 114, 114, 120, 120, 120, 124, 125, 125, 125, 125, 125, 126, 126, 127, 133, 135, 135, 139, 139, 140, 140, 140, 140, 142, 142, 142, 149, 149, 149, 155], "ζ = 1/4*": [10, 10, 19, 24, 25, 27, 29, 31, 33, 35, 36, 36, 39, 41, 45, 45, 47, 47, 54, 55, 55, 57, 58, 58, 58, 59, 60, 63, 64, 66, 68, 70, 72, 72, 74, 74, 90, 90, 91, 92, 92, 92, 93, 93, 96, 97, 98, 99, 106, 108, 110, 110, 113, 114, 114, 115, 118, 119, 121, 122, 123, 124, 125, 126, 127, 127, 129, 130, 134, 135, 135, 137, 138, 138, 139, 139, 142, 143, 143, 144, 149, 149, 150, 154], "ζ = 1/2": [19, 19, 20, 20, 26, 26, 31, 31, 34, 34, 37, 37, 41, 41, 48, 48, 50, 50, 51, 51, 55, 55, 57, 57, 58, 58, 63, 63, 64, 64, 70, 70, 71, 71, 75, 75, 90, 90, 92, 92, 92, 92, 92, 92, 98, 98, 99, 99, 105, 105, 110, 110, 112, 112, 115, 115, 117, 117, 122, 122, 123, 123, 126, 126, 127, 127, 131, 131, 136, 136, 136, 136, 137, 137, 138, 138, 143, 143, 144, 144, 149, 149, 152, 152]}, "(ζ, ζ, 0)": {"ζ = 0": [0, 0, 0, 25, 25, 30, 30, 30, 34, 34, 35, 35, 39, 42, 42, 42, 45, 45, 56, 56, 56, 58, 58, 58, 61, 61, 62, 62, 62, 68, 68, 68, 73, 73, 73, 74, 91, 91, 91, 91, 92, 93, 93, 94, 95, 97, 97, 99, 108, 108, 112, 113, 113, 114, 114, 114, 120, 120, 120, 124, 125, 125, 125, 125, 125, 126, 126, 127, 133, 135, 135, 139, 139, 140, 140, 140, 140, 142, 142, 142, 149, 149, 149, 155], "ζ = 1/4*": [14, 16, 23, 24, 26, 28, 30, 32, 33, 35, 36, 37, 41, 42, 45, 46, 48, 49, 52, 53, 55, 56, 57, 58, 59, 60, 60, 63, 63, 66, 67, 70, 72, 72, 74, 75, 90, 90, 91, 92, 92, 93, 93, 93, 97, 98, 98, 98, 105, 108, 108, 109, 111, 112, 113, 114, 118, 119, 120, 122, 124, 124, 125, 126, 128, 129, 130, 131, 134, 134, 136, 136, 138, 138, 139, 139, 143, 143, 143, 145, 149, 149, 151, 154], "ζ = 1/2": [21, 21, 25, 25, 30, 30, 31, 31, 35, 35, 38, 38, 44, 44, 47, 47, 48, 48, 51, 51, 56, 56, 56, 56, 61, 61, 61, 61, 65, 65, 67, 67, 72, 72, 75, 75, 90, 90, 91, 91, 93, 93, 93, 93, 98, 98, 98, 98, 105, 105, 106, 106, 111, 111, 111, 111, 118, 118, 121, 121, 125, 125, 126, 126, 130, 130, 132, 132, 135, 135, 135, 135, 137, 137, 138, 138, 144, 144, 146, 146, 150, 150, 153, 153]}, "(ζ, ζ, ζ)": {"ζ = 0": [0, 0, 0, 25, 25, 30, 30, 30, 34, 34, 35, 35, 39, 42, 42, 42, 45, 45, 56, 56, 56, 58, 58, 58, 61, 61, 62, 62, 62, 68, 68, 68, 73, 73, 73, 74, 91, 91, 91, 91, 92, 93, 93, 94, 95, 97, 97, 99, 108, 108, 112, 113, 113, 114, 114, 114, 120, 120, 120, 124, 125, 125, 125, 125, 125, 126, 126, 127, 133, 135, 135, 139, 139, 140, 140, 140, 140, 142, 142, 142, 149, 149, 149, 155], "ζ = 1/4*": [18, 19, 24, 26, 27, 28, 31, 32, 35, 35, 36, 37, 42, 43, 45, 47, 49, 49, 51, 52, 55, 55, 57, 58, 59, 60, 61, 63, 63, 66, 67, 69, 72, 72, 75, 75, 90, 91, 91, 92, 92, 92, 93, 93, 97, 98, 98, 98, 105, 107, 108, 109, 110, 110, 111, 112, 118, 118, 119, 121, 123, 126, 127, 129, 129, 130, 130, 132, 134, 135, 135, 136, 137, 138, 139, 139, 143, 144, 144, 145, 149, 150, 151, 153], "ζ = 1/2": [29, 29, 29, 29, 30, 30, 30, 30, 40, 40, 40, 40, 45, 45, 45, 45, 48, 48, 48, 48, 56, 56, 56, 56, 61, 61, 61, 61, 66, 66, 66, 66, 74, 74, 74, 74, 91, 91, 91, 91, 92, 92, 92, 92, 98, 98, 98, 98, 105, 105, 105, 105, 109, 109, 109, 109, 117, 117, 117, 117, 130, 130, 130, 130, 130, 130, 130, 130, 136, 136, 136, 136, 136, 136, 136, 136, 146, 146, 146, 146, 152, 152, 152, 152]}}, "density_of_states": {"bin_width_cm-1": 10, "percent_of_modes": [0, 1, 6, 7, 7, 9, 7, 5, 1, 14, 5, 7, 8, 12, 7, 3]}, "mean_frequency_cm-1": 90, "mean_frequency_by_element_cm-1": {"K": 106, "Bi": 76, "Te": 78}, "debye_temperature_of_the_mean_frequency_K": 172, "widest_gap_cm-1": 14, "branch_groups": [{"branches": 36, "range_cm-1": [0, 75], "kinetic_energy_percent": {"Te": 66, "Bi": 21, "K": 13}}, {"branches": 48, "range_cm-1": [89, 155], "kinetic_energy_percent": {"K": 65, "Te": 26}}], "zero_point_energy_meV_per_atom": 16.7, "vibrational_free_energy_meV_per_atom": {"50 K": 14, "100 K": 5, "200 K": -28, "298 K": -74, "600 K": -259, "1000 K": -564}, "vibrational_entropy_J_per_K_mol_atoms": {"50 K": 11.0, "100 K": 23.8, "200 K": 39.7, "298 K": 49.4, "600 K": 66.7, "1000 K": 79.4}, "isochoric_heat_capacity_J_per_K_mol_atoms": {"50 K": 14.8, "100 K": 21.4, "200 K": 23.9, "298 K": 24.5, "600 K": 24.8, "1000 K": 24.9}, "isochoric_specific_heat_at_298_K_J_per_g_K": 0.242, "mean_on_site_force_constant_N_per_m": {"K": 27, "Bi": 102, "Te": 58}, "rms_displacement_along_one_axis_at_298_K_Å": {"K": 0.17, "Bi": 0.159, "Te": 0.159}, "rms_displacement_along_one_axis_at_0_K_Å": {"K": 0.068, "Bi": 0.042, "Te": 0.048}}, "ground_state": {"method": "r²SCAN+rVV10", "program": "dft", "energy_above_hull_meV_per_atom": 0, "magnetic_order": "none"}, "notes_on_the_results": {"notes": ["The zone's boundary is listed only where a wave doubles the cell. The softest mode there has 51% of its kinetic energy on Te, 36% on Bi and 13% on K, and moves the atoms mostly across the wavevector. Bi moves furthest.", "The remaining notes are on the crystal's structure and ground state.", "The ground state's band edges weren't searched for again with spin–orbit coupling, so its gap with that may be too wide."]}, "run_times": {"this_property": ["r²SCAN+rVV10 single point, 15 runs (28 atoms, 32 k-points): 50 s to 3.6 min each on 4 vCPUs, summing to 29 min.", "r²SCAN+rVV10 single point, 45 runs (56 atoms, 16 k-points): 61 s to 2.8 min each on 16 vCPUs, summing to 87 min.", "r²SCAN+rVV10 single point, 4 runs (56 atoms, 16 k-points): 6 to 7 s each on one H100 GPU, summing to 26 s.", "r²SCAN DFPT permittivity and Born charges with their ground state (28 atoms, 3×3×3 k-mesh, further k-points of its own for the field's response): 47 s on 16 vCPUs (AMD EPYC).", "phonopy, phonon spectrum and thermal properties from given force constants (28 atoms): 3 s on 4 vCPUs (AMD EPYC).", "phonopy, phonon density of states from given force constants (28 atoms): 2 s on 4 vCPUs (AMD EPYC).", "phonopy, phonon dispersion from given force constants (28 atoms): 2 s on 4 vCPUs (AMD EPYC).", "Together these used 25 vCPU-hours and 26 s of an H100."]}}